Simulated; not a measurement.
{"formula": "BaO2", "space_group": "C2/c", "property": "point defect", "of": {"defect": "interstitial H"}, "method": {"name": "r²SCAN supercell at one k-point, searched from several starting structures in PBEsol, corrected for its size, and set against HSE06's band edges", "program": "VASP 6.6.1, with our DFT code for the band edges and the permittivity, and pydefect 0.10.1 for the correction"}, "notes": ["Charges from +1 to −3 were calculated, in a supercell of 54 atoms whose images lie 9.5 Å apart. There, at one mean-value k-point, away from Γ, VASP relaxed 18 defect structures with PBEsol, and then, with r²SCAN, the best at each charge that the defect held. A relaxation stops, often at its first step in the second functional, once it is predicted to gain under 4 meV more in the first or 8 meV in the second, and that gain is counted. One that runs out of steps may have up to 50 meV left. The size correction (after Kumagai and Oba) uses a static permittivity of 13.2 to 19.2 by axis.", "Only the nearest neighbours are listed, so longer bonds may be left out.", "The remaining notes are on the crystal's structure and ground state.", "The gap in r²SCAN is typically 20 to 30% too narrow, by our tests."], "caution": "Some of these results are doubtful; see the notes after them.", "structure": {"cell": {"a": 6.978, "b": 4.308, "c": 6.764, "beta": 101.95}, "sites": [["Ba", "4e", 0, 0.1712, 0.25], ["O", "8f", 0.1882, 0.371, 0.9433]], "relaxed_in": "r²SCAN", "starting_structure": "a calculated one from the Alexandria database"}, "values": {"stable_charges": null, "transition_levels": null, "formation_energy_with_fermi_level_at_valence_band_top_eV": null, "formation_energy_with_fermi_level_in_mid_gap_eV": null}, "ground_state": {"method": "r²SCAN", "program": "our DFT code", "energy_above_hull_meV_per_atom": 32, "magnetic_order": "none"}, "notes_on_the_results": {"notes": ["The band edges are HSE06's, by our DFT code, 5.0 eV apart. Aligned by the mean electrostatic potential, HSE06's valence-band top lies 0.82 eV below r²SCAN's, and its conduction-band bottom 0.34 eV above r²SCAN's, whose gap is 3.83 eV with the supercell's settings. Unless it is said below, a deep level stays put while those edges move, so its depth changes by that edge's shift.", "The defect's levels aren't settled, since at a charge of −3 the whole cell rearranged. Started from the same rearrangement, the perfect supercell gains nothing that matters in PBEsol, so the rearrangement is the defect's own, and reaches too far for this cell.", "The study goes on without counting those runs of the defect, so none of the numbers below is settled. As the Fermi level rises through the gap, the defect's charge goes from +1 to 0, then −1, then −2, then −3. (+1/0) isn't settled: it comes out 0.95 eV above the valence-band top and 4.04 eV below the conduction-band bottom, but would move towards the trapped hole's level by as much as that one is too deep. The crossing (+1/−1) doesn't depend on that, and lies 1.19 eV above the valence-band top. (0/−1) lies 1.44 eV above the valence-band top and 3.55 eV below the conduction-band bottom: its hole traps itself on a bonded pair of O that were 1.49 Å apart. That comes from the closed shell's own orbital, counted from the band edge, which avoids the self-interaction that spreads such a carrier. This level moves with that edge, so HSE06's shift is no part of its depth. (−1/−2) lies 2.53 eV above the valence-band top and 2.45 eV below the conduction-band bottom. (−2/−3) lies 2.83 eV above the valence-band top and 2.16 eV below the conduction-band bottom.", "At a charge of +1, it has 1 O at 1.08 Å, and one O atom has moved 0.7 Å towards it. At a charge of −1, it has 1 O at 0.98 Å, and one O atom has moved 1.2 Å towards it. At a charge of −2, with one unpaired electron and 91% of the atoms' spin on two O, it has 1 O at 1.00 Å, and one O atom has moved 1.3 Å towards it. At a charge of −3, it has 1 O at 1.04 Å, and one O atom has moved 2.4 Å towards it. At a charge of 0 the defect has the trapped hole. It is shared by two O that were already bonded, and hold 48% and 37% of its orbital. Their bond shortens from 1.49 to 1.36 Å. The first O's 4 bonds to Ba, of 2.56 to 2.82 Å, lengthen by between 0.01 and 0.11 Å. Farther out, one H at 1.63 Å moves most, by 1.88 Å.", "Formation energy, not settled: 0.81 eV with the Fermi level in mid-gap (0.92 eV at the valence-band top and −6.30 eV at the conduction-band bottom), with a chemical potential, counted from the element at 0 K, of −1.76 eV for H, in equilibrium with solid BaO from the Materials Project and solid Ba(OH)₂ from the Materials Project. By these energies the crystal can't form from O₂ at 1000 K and 1 bar (−1.10 eV for O), so the growth that needs the least of that gas is taken, whether or not it is the best. Steam and other gaseous compounds are counted only as solids at 0 K, so in a crystal that hydrogen reduces easily the true energy is higher. Where the energy is below zero, the defect would form until it had moved the Fermi level. From H₂ gas at 1000 K and 1 bar, whatever else that would form, H⁺ costs −0.14 eV with the Fermi level at the valence-band top.", "At a charge of −2 the defect can capture a hole from the valence-band top, which frees 2.53 eV. Its luminescence isn't settled, since its levels aren't, so these numbers are only for information. The atoms then move, by 4.6 amu^½ Å in mass-weighted distance, and give 2.13 eV to phonons, so the emission peaks at 0.41 eV. Of that relaxation, 0.35 eV is the correction for the cell's size, mostly for the ions' polarisation beyond it. The motion and its forces are only those within the cell. By the forces that set off that motion, the phonons' mean energy is 20 meV, and so the Huang–Rhys factor is 108. That makes the band 0.48 eV wide at half its height in the cold, and 0.80 eV at 300 K. The two states' parabolas cross 0.02 eV up, which is the classical barrier to capture without light. Any error in HSE06's gap passes into these energies.", "At a charge of −3 at least one starting structure didn't settle, or rearranged the whole cell, and is left out. Not every starting structure settled in the search for a distortion that traps a hole at a charge of −1, so a lower state at a charge of 0 may have been missed.", "These further numbers aren't settled. Another state at a charge of −3 isn't counted, since the whole cell rearranged. If it is counted, then by r²SCAN's own states, at +1, 0, −1, −2 and −3, without the trapped one, (−2/−3) lies 2.42 eV below the conduction-band bottom. At a charge of 0 the search for a trapped hole found one that is bound by 2.09 eV, but its atoms hadn't come to rest. The distortion that traps the hole costs 0.53 eV, so that its light would peak at 2.37 eV.", "The remaining notes are on the crystal's structure and ground state.", "The crystal lies 32 meV per atom above another structure of this formula, a measured one (COD 9013413) in space group I4/mmm."], "on_the_method": {"known_error": "This sort of defect wasn't checked systematically, but donors' levels deeper than 0.1 eV were 0.4 eV from measured ones on average, and anion vacancies' 0.6 eV; formation energies were 0.5 eV off for Schottky and Frenkel pairs, nearly all in halides, and a like calculation of neutral oxygen vacancies was 0.8 eV off."}}, "run_times": {"this_property": ["Our DFT code, r²SCAN single point (6 atoms, 96 k-points): 5 s on 4 vCPUs (AMD EPYC).", "Our DFT code, HSE06 single point with band energies (6 atoms, 63 k-points, bands at 3 k-points): 26 s on 16 vCPUs (AMD EPYC).", "Our DFT code, r²SCAN single point with band energies (6 atoms, 196 k-points, bands at 4 k-points): 9 s on 4 vCPUs (AMD EPYC).", "Our DFT code, r²SCAN DFPT Γ-point phonons, permittivity and Born charges with their ground state (6 atoms, 96 k-points, further k-points of its own for the field's response): 13 s on 16 vCPUs (AMD EPYC).", "pydefect, finite-size charge corrections, 44 runs: 2 to 5 s each on 4 vCPUs, summing to 2.1 min.", "Its runs, timed or not, include those on the perfect crystal, and any on an element, but not those behind its hull of competing phases."]}}